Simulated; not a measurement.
{"formula": "Cd4BeSe5", "space_group": "I-4", "property": "point defect", "of": {"defect": "F on Se's site", "site": ["Se", "8g", 0.085, 0.8198, 0.7844]}, "method": {"name": "HSE06 supercell at one k-point, with the atoms held where r²SCAN+rVV10 left them after a search in PBEsol, and corrected for its size", "program": "VASP 6.6.1, with our DFT code for the band gap and the permittivities, and pydefect 0.10.1 for the correction"}, "notes": ["Charges from +1 to −3 were calculated, in a supercell of 50 atoms whose images lie 11.0 Å apart. There, at one mean-value k-point, away from Γ, VASP relaxed 20 defect structures with PBEsol, and then, with r²SCAN+rVV10, the best at each charge that the defect held. A relaxation stops, often at its first step in the second functional, once it is predicted to gain under 4 meV more in the first or 8 meV in the second, and that gain is counted. One that runs out of steps may have up to 50 meV left. The size correction (after Kumagai and Oba) uses a static permittivity of 9.7 to 9.8 by axis. Of two sites it is on the one that is lowest at a charge of +1, by 0.59 eV in PBEsol. Its other charges were started only there, and on another site its levels may differ.", "Only the nearest neighbours are listed, so longer bonds may be left out.", "The remaining notes are on the crystal's structure and ground state.", "The gap in r²SCAN+rVV10 is typically 20 to 30% too narrow, by our tests."], "structure": {"cell": {"a": 9.291, "c": 5.929}, "sites": [["Cd", "8g", 0.1036, 0.2903, 0.4995], ["Be", "2a", 0, 0, 0], ["Se", "2c", 0, 0.5, 0.25], ["Se", "8g", 0.085, 0.8198, 0.7844]], "relaxed_in": "r²SCAN+rVV10", "starting_structure": "a calculated one, made by putting other elements into a structure from the Materials Project or the Crystallography Open Database and relaxing it with the learned potential PET-OMat"}, "values": {"host_band_gap_eV": 1.97, "stable_charges": [1, -1], "transition_levels": [{"charges": "+1/-1", "above_valence_band_eV": 1.68, "below_conduction_band_eV": 0.3}]}, "ground_state": {"method": "r²SCAN+rVV10", "program": "our DFT code", "energy_above_hull_meV_per_atom": 15, "magnetic_order": "none"}, "notes_on_the_results": {"notes": ["VASP then ran HSE06 on three of the defect's structures and on the perfect cell, with the atoms held. Those are the states that were stable in r²SCAN or might become so, and the hybrid hasn't tested any other charge. The valence-band top is the perfect cell's highest level, moved by r²SCAN's step from its k-point to the true top, and the gap of 2.0 eV is HSE06's by our DFT code.", "As the Fermi level rises through the gap, the defect's charge goes from +1 to −1. (+1/−1) lies 1.68 eV above the valence-band top and 0.30 eV below the conduction-band bottom. It takes more than one electron at once (negative U), and there the charge 0 lies 0.28 eV higher by a hydrogen-like estimate.", "Counting from the valence-band top, the study from r²SCAN+rVV10's energies, in the same gap, has (+1/−1) at 1.41 eV.", "At a charge of +1, it has 1 Be at 1.47 Å, where Se had 1 Be at 2.25 Å and 3 Cd at 2.64 Å (of which 3 Cd are now 3.16 to 3.45 Å away), and lies 0.6 Å off the site. At a charge of −1, it has 1 Be at 1.48 Å and 2 Cd at 2.73 Å, where Se had 1 Be at 2.25 Å and 3 Cd at 2.64 Å (of which 1 Cd is now 2.86 Å away), and lies 1.0 Å off the site, and 3 Cd atoms have moved 0.6 to 0.7 Å towards the defect's site."], "on_the_method": {"known_error": "Twenty donors' levels were 0.13 eV from measured ones on average, but the eight deeper than 0.1 eV were 0.3 off and the worst 1.2."}}, "run_times": {"this_property": ["Our DFT code, r²SCAN single point, 2 runs (10 atoms): 8 s (32 k-points) and 23 s (160 k-points) on 4 vCPUs (AMD EPYC).", "Our DFT code, r²SCAN single point with band energies, 2 runs (10 atoms, 32 k-points): 9 s (bands at 3 k-points) and 19 s (bands at 42 k-points) on 4 vCPUs (AMD EPYC).", "Our DFT code, HSE06 single point (10 atoms, 45 k-points): 55 s on 16 vCPUs (AMD EPYC).", "Our DFT code, r²SCAN single point with band energies (10 atoms, 5×5×5 k-mesh, bands at 4 k-points): 18 s on 4 vCPUs (AMD EPYC).", "Our DFT code, r²SCAN DFPT Γ-point phonons, permittivity and Born charges with their ground state (10 atoms, 81 k-points, 192-point k-mesh for the density and further k-points of its own for the field's response): 1.8 min on 16 vCPUs (AMD EPYC).", "pydefect, finite-size charge corrections, 24 runs: 1 to 3 s each on 4 vCPUs (AMD EPYC), summing to 47 s.", "Its runs, timed or not, include those on the perfect crystal, and the semilocal search for the defect's structures."]}}